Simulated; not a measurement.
{"formula": "CdZnTe2", "space_group": "I-42d", "property": "electric field gradients and quadrupole couplings", "method": {"name": "r²SCAN+rVV10", "program": "our DFT code", "known_error": "In our tests on 74 crystals, 83 quadrupole couplings of various elements lay typically 10% from the measured ones, and within 25% four times in five, though small ones can be far off."}, "notes": ["The gradients are for atoms at rest. Vzz is the tensor's principal value of largest size. A coupling is the size of eQVzz/h, for the isotope's tabulated quadrupole moment Q (Stone, IAEA, INDC(NDS)-0833, 2021).", "Spin–orbit coupling is left out, which can move the gradients at and beside Te. In our tests it moved some heavy elements' by next to nothing, and Bi's in Bi₂Se₃ by over half.", "The remaining notes are on the crystal's structure and ground state.", "Only estimates put some other structures of this formula higher, so one may still be lower. They rest partly on a stored DFT result in VASP's r²SCAN+rVV10, shifted by a fit to the scale of our DFT code's r²SCAN+rVV10, and partly on a structure that a learned potential relaxed, and DFT didn't.", "The gap in r²SCAN+rVV10 is typically 20 to 30% too narrow, by our tests.", "With spin–orbit coupling a gap in r²SCAN+rVV10 is usually too narrow, so it needn't be nearer the real one than the gap without."], "structure": {"cell": {"a": 6.321, "c": 12.481}, "sites": [["Cd", "4a", 0, 0, 0], ["Zn", "4b", 0, 0, 0.5], ["Te", "8d", 0.2745, 0.25, 0.125]], "relaxed_in": "r²SCAN+rVV10", "starting_structure": "a calculated one from the Materials Project"}, "values": {"sites": {"Cd": {"Vzz_1e21_V_per_m2": 1.49, "asymmetry": 0.0}, "Zn": {"Vzz_1e21_V_per_m2": -0.35, "asymmetry": 0.0, "Vzz_axis": "along c", "isotope": "67Zn", "quadrupole_coupling_size_MHz": 1.03, "highest_NQR_line_MHz": 0.31}, "Te": {"Vzz_1e21_V_per_m2": -2.05, "asymmetry": 0.38}}}, "ground_state": {"method": "r²SCAN+rVV10", "program": "our DFT code", "energy_above_hull_meV_per_atom": 4, "magnetic_order": "none"}, "run_times": {"this_property": ["Our DFT code, r²SCAN+rVV10 single point with electric field gradients (8 atoms, 147 k-points): 29 s on 4 vCPUs (Intel Xeon)."]}}